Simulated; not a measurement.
{"film": "amorphous In–Ga–Zn oxide (In:Ga:Zn = 3:1:2)", "defect": "two H in an oxygen vacancy", "method": "Plane-wave PAW DFT in VASP 6.6.1, with the potentials In_d, Ga_d_GW, Zn, O and H, at 450 eV, in a periodic amorphous cell of about 72 metal atoms, made self-consistent at the one k-point (¼, ¼, ¼). Each run begins with a rough one in PBEsol, which in a charged cell gives a BRMIX warning, as it starts from neutral atoms. Every run is a single point at a structure that r²SCAN relaxed in our DFT code, in a cell that a learned potential had quenched. A defect's structure is a minimum from a search about one site. It needn't be the lowest there, nor its charge the stable one. The cell has one defect for about 100 O, and a uniform background cancels any charge. Its O are matched to the perfect film's by the least movement, which also names any vacant site, and a distance from the defect is from the nearest of that site and its H. r²SCAN and LAK are meta-GGAs, and HSE06 is a screened hybrid. A hyperfine coupling, as ESR or ENDOR sees it, is between the cell's one unpaired electron and a nucleus, with the atoms at rest, scalar relativity and no spin–orbit coupling. It has an isotropic (Fermi contact) part and a dipolar one, and its principal values include both. The core's polarisation is included for O, and left out for the metals. The nuclear g-factors are 5.586 for ¹H, −0.758 for ¹⁷O, 1.231 for ¹¹⁵In, 1.344 for ⁶⁹Ga and 0.350 for ⁶⁷Zn, from PySCF's table. An atom's spin is that within its own sphere, so the atoms' spins add up to less than one, and H's small sphere holds only about 37% of a neutral H atom's. The spread is the share of the atoms over which the spin lies, by the participation ratio of their spins' sizes. The pattern's standard deviation is that in field of all the ESR lines together, resolved splittings included, from the couplings of all the cell's In, Ga and H, taken as those isotopes, over all directions, at a g of 2 and in a much greater field. It isn't one line's width, and where one nucleus gives most of it, ESR may see separate lines. In, Ga and Zn count as bonded to O within 2.65, 2.35 and 2.5 Å, and to H within 2.45, 2.2 and 2.25, and H to O within 1.3.", "film's_making": "The film is modelled by 7 cubic, periodic and stoichiometric cells of 168 atoms, with no surface and no hydrogen of their own. A learned potential cooled each from a melt, at 10 K/ps from 1,900 to 700 K, at no pressure. 1 more of this film's cells was dropped for beginning to crystallise. r²SCAN relaxed the cells to zero pressure, though a cube keeps a shear stress of about 1 GPa, and aged them: it put a vacancy (neutral, and +2) or a proton at each O, or a hydride beside each metal atom, relaxed, undid that and relaxed again, and kept any form that was over 0.04 eV lower with no O–O or metal–metal bond. A wider search can still find lower ones. A sputtered or ALD film isn't made so, and its structure may differ.", "known_errors": "Such a form is almost never the stable one, and many sites have none. Of about 2,100, 99% lay over the mean of the two neighbouring charges in HSE06, and a neutral H atom by 1.7 to 3.2 eV. In eight small radicals in r²SCAN, each element's largest principal values were on average within 3% of those of PySCF with all electrons. In another, whose spin lies in a p orbital of O, r²SCAN's isotropic part there was 50% too large, and HSE06's 4%. At a Zn with spin in its d shell, the core's term that is left out can exceed the isotropic coupling. In six defects' cells in r²SCAN, four k-points moved the largest isotropic coupling by at most 3%, though in three the gap closed, so a larger cell, which wasn't tried, might not hold the electron so. LAK's and HSE06's values are at r²SCAN's structure, and would differ at their own. No second code has repeated a film.", "lab_check": "Against the largest principal values at ten nuclei, of interstitial Zn in ZnSe, H in CaF₂, muonium in MgO and the radicals ZnH, GaO and InO, HSE06's median miss was 5%, with eight within 30%, which passes our bars of 15% and three quarters. r²SCAN's was 5%, and LAK's 6%. But the only Ga and In among them, in GaO and InO, were 46 and 68% too small in HSE06, 30 and 44% in r²SCAN, and 10 and 12% in LAK. We found no measured coupling of a vacancy, or in a film.", "series": "Hyperfine couplings: pairs of H in oxygen vacancies in amorphous In–Ga–Zn oxide (In:Ga:Zn = 3:1:2)", "cell": {"name": "cell 4, site 73", "atoms_with_no_defect": "In36 Ga12 Zn24 O96", "side_Å": 12.93, "film's_density_g/cm³": 6.19}, "charge": "+1", "hydrogen_is": "two H on metals", "metals_about_the_vacant_site_in_the_perfect_film": "In2GaZn", "atoms_within_4_Å_of_the_defect_or_described_below,_by_their_numbers_in_this_cell,_xyz_in_Å": "the vacant site: -0.24 -0.22 0.21; H 167: 0.00 0.00 0.00; H 168: -0.26 -1.96 -1.95; Zn 67: -0.86 -1.52 -3.47; In 24: 1.83 0.16 0.27; Zn 49: -1.55 -2.57 -0.61; In 3: -1.43 0.61 -1.27; Ga 45: -1.32 0.80 1.98; O 161: 0.09 -3.26 -0.04; O 87: -0.56 0.25 -3.12; O 156: -2.61 -1.17 -1.36; O 155: -2.54 0.85 0.62; O 96: -0.70 -0.79 2.69; O 82: -0.07 -2.95 -4.41; O 153: 0.11 2.35 -1.46; O 115: -2.24 -3.88 -2.28; O 131: -0.15 2.17 1.83; Ga 37: 1.25 -4.25 -1.05; O 143: 2.24 -3.44 -2.34; Ga 47: 0.34 3.03 0.25; O 76: 2.48 0.09 -1.80; O 141: 2.55 -1.75 0.28; O 137: 2.14 0.13 2.39; Ga 46: 1.58 -3.58 -4.05; O 103: 2.17 2.35 0.79; Zn 65: -1.94 -3.77 -4.32; O 118: -2.36 -1.87 -4.74; O 110: 0.11 -5.56 -1.87; O 148: -2.85 -2.61 1.00; In 6: 1.27 1.21 -3.28; Zn 57: -3.97 -1.14 0.12; Ga 41: -1.75 -5.49 -1.52; In 18: 3.62 -1.87 -1.48; Zn 69: -4.01 -3.13 -2.00; In 33: 1.18 -1.23 3.74; O 152: -2.72 2.17 -1.84; In 31: -2.24 -2.17 3.02; In 16: 0.34 -4.38 1.69", "about_this_form": ["The perfect film here is a lower form of the cell, to which the search for this defect led."], "electrons": "one fewer than O²⁻, OH⁻, H⁻ and H₂ need, as with a neutral H atom or a hole on O", "spin's_spread": {"r²SCAN": 0.041, "LAK": 0.041, "HSE06": 0.035}, "atom_with_the_most_spin_in_its_sphere": {"r²SCAN": "H 168", "LAK": "H 168", "HSE06": "H 168"}, "nuclei,_which_are_any_H_and_the_atoms_with_the_most_spin_or_contact_density": [{"nucleus": "¹H of atom 168", "neighbours_(and_how_many_O_each_metal_has)": "Zn at 1.69 Å (3 O), Zn at 1.96 Å (4 O); nearest O at 2.34 and 2.52 Å", "spin_in_s,_p_and_d": {"r²SCAN": "0.212 0.001 0.000", "LAK": "0.210 0.000 0.000", "HSE06": "0.241 0.000 0.000"}, "isotropic_coupling_MHz": {"HSE06": 919}, "principal_values_MHz": {"HSE06": [917, 918, 920]}}, {"nucleus": "¹H of atom 167", "neighbours_(and_how_many_O_each_metal_has)": "In at 1.86 Å (4 O), In at 2.01 Å (5 O); nearest O at 2.75 and 2.77 Å", "spin_in_s,_p_and_d": {"r²SCAN": "0.001 0.000 0.000", "LAK": "0.001 0.000 0.000", "HSE06": "0.001 0.000 0.000"}, "isotropic_coupling_MHz": {"HSE06": 2.6}, "principal_values_MHz": {"HSE06": [0.4, 0.9, 6.5]}}, {"nucleus": "¹⁷O of atom 87", "from_the_defect_Å": 2.52, "in_the_perfect_film": "Zn at 1.90 Å (4 O), In at 2.03 Å (6 O), In at 2.05 Å (6 O)", "moved_from_there_Å": 0.28, "spin_in_s,_p_and_d": {"r²SCAN": "0.003 0.123 0.000", "LAK": "0.003 0.129 0.000", "HSE06": "0.003 0.123 0.000"}, "isotropic_coupling_MHz": {"HSE06": -14.7}, "principal_values_MHz": {"HSE06": [8.9, 9.2, -62.3]}}, {"nucleus": "¹⁷O of atom 82", "neighbours_(and_how_many_O_each_metal_has)": "Ga at 1.80 Å (4 O), Zn at 1.89 Å (3 O), Zn at 2.05 Å (4 O)", "from_the_defect_Å": 2.66, "in_the_perfect_film": "Ga at 1.78 Å (4 O), Zn at 1.91 Å (4 O), Zn at 2.16 Å (5 O)", "moved_from_there_Å": 0.15, "spin_in_s,_p_and_d": {"r²SCAN": "0.003 0.091 0.000", "LAK": "0.003 0.093 0.000", "HSE06": "0.003 0.089 0.000"}, "isotropic_coupling_MHz": {"HSE06": -15.3}, "principal_values_MHz": {"HSE06": [2.0, 2.2, -50.0]}}, {"nucleus": "⁶⁷Zn of atom 67", "neighbours": "O at 1.83, 1.89 and 2.00 Å; H at 1.69 Å; nearest metal Zn at 2.65 Å", "from_the_defect_Å": 1.69, "in_the_perfect_film": "O at 1.90, 1.91, 2.02 and 2.04 Å; nearest metal Zn at 2.67 Å", "moved_from_there_Å": 0.47, "spin_in_s,_p_and_d": {"r²SCAN": "-0.014 0.017 0.090", "LAK": "-0.015 0.015 0.096", "HSE06": "-0.014 0.021 0.080"}, "isotropic_coupling_MHz": {"HSE06": -68.7}, "principal_values_MHz": {"HSE06": [-48.1, -68.6, -89.2]}}, {"nucleus": "⁶⁷Zn of atom 49", "neighbours": "O at 1.87, 1.91, 2.07 and 2.23 Å; H at 1.96 Å; nearest metal Zn at 2.88 Å", "from_the_defect_Å": 1.96, "in_the_perfect_film": "O at 1.85, 1.96, 2.03 and 2.05 Å; nearest metal Zn at 2.91 Å", "moved_from_there_Å": 0.86, "spin_in_s,_p_and_d": {"r²SCAN": "-0.010 -0.004 0.055", "LAK": "-0.010 -0.005 0.057", "HSE06": "-0.011 -0.003 0.044"}, "isotropic_coupling_MHz": {"HSE06": -48.3}, "principal_values_MHz": {"HSE06": [-41.3, -45.3, -58.3]}}, {"nucleus": "¹¹⁵In of atom 16", "neighbours": "O at 2.04, 2.07, 2.07, 2.19 and 2.39 Å; nearest metal Ga at 2.89 Å", "from_the_defect_Å": 4.41, "in_the_perfect_film": "O at 2.05, 2.05, 2.07, 2.13 and 2.53 Å; nearest metal Ga at 2.98 Å", "moved_from_there_Å": 0.19, "spin_in_s,_p_and_d": {"r²SCAN": "0.002 0.004 0.001", "LAK": "0.002 0.004 0.001", "HSE06": "0.002 0.004 0.001"}, "isotropic_coupling_MHz": {"HSE06": 47.3}, "principal_values_MHz": {"HSE06": [42.5, 42.7, 56.7]}}, {"nucleus": "¹¹⁵In of atom 3", "from_the_defect_Å": 2.01, "in_the_perfect_film": "O at 2.05, 2.09, 2.15, 2.22, 2.31 and 2.33 Å; nearest metal Zn at 2.96 Å", "moved_from_there_Å": 0.13, "spin_in_s,_p_and_d": {"r²SCAN": "-0.002 -0.002 -0.001", "LAK": "-0.002 -0.003 -0.001", "HSE06": "-0.002 -0.002 -0.001"}, "isotropic_coupling_MHz": {"HSE06": -48.0}, "principal_values_MHz": {"HSE06": [-46.0, -48.1, -49.9]}}], "ESR_pattern's_standard_deviation_mT": {"whole": {"r²SCAN": 17.0, "LAK": 17.2, "HSE06": 18.1}, "without_the_nucleus_that_adds_most": {"r²SCAN": 8.4, "LAK": 9.3, "HSE06": 7.6}}, "run_times": ["r²SCAN single point with spin, and hyperfine couplings, in VASP (169 atoms): 2,285 s on 16 vCPUs (AMD EPYC).", "LAK single point with spin, and hyperfine couplings, in VASP (169 atoms): 2,835 s on 16 vCPUs (AMD EPYC).", "HSE06 single point with spin, and hyperfine couplings, in VASP (169 atoms): 4,301 s on 32 vCPUs (AMD EPYC)."]}